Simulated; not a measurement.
{"formula": "SrCaSn2O6", "space_group": "Pmn2_1", "property": "phonon spectrum", "method": {"name": "harmonic phonons by finite displacements in r²SCAN", "program": "The DFT code for the forces and phonopy 4.13 for the interpolation, with our own scripts for the force constants and sums", "known_error": "In our tests of r²SCAN on insulators without moments, the highest optical frequency at Γ, without any longitudinal shift, was typically 1.3% from the measured one (91 crystals) and the entropy at 298 K 1.2% (62), with nine in ten within about 6 and 4%, but one soft polar mode was 30% too low."}, "notes": ["The force constants are from frozen waves at 8 distinct wavevectors, on a superlattice that is at least 11 Å across.", "The LO–TO splitting is from Born charges and ε∞ found by perturbation theory with r²SCAN.", "The optical frequencies at Γ are without the shift of the longitudinal modes.", "The sums over the modes are given whether or not the crystal survives to each temperature, and leave out anharmonicity and thermal expansion.", "An instability between the calculated wavevectors could be missed, as could a weak one to a uniform strain.", "The Debye temperature is that of a Debye spectrum with the same mean frequency, and can lie far from the usual one, which rests on the sound waves.", "The dispersion's lines are in the reciprocal axes of the conventional cell, and run from Γ up to the wave that doubles the primitive cell. A point with * is interpolated, which is least sure for the lowest branches, and can make a real mode imaginary. At ζ = 0 the longitudinal modes have their shift for that direction.", "Wavevectors q are in the reciprocal axes of the conventional cell.", "The values leave out spin–orbit coupling.", "The remaining notes are on the crystal's structure and ground state.", "The gap in r²SCAN is typically 20 to 30% too narrow, by our tests."], "values": {"has_imaginary_modes": false, "highest_frequency_cm-1": 741, "optical_frequencies_at_gamma_cm-1": [98, 111, 119, 121, 129, 141, 153, 156, 158, 160, 162, 165, 168, 173, 187, 201, 211, 218, 226, 227, 242, 244, 249, 255, 262, 264, 266, 271, 288, 291, 294, 314, 327, 342, 344, 348, 349, 364, 388, 399, 406, 416, 424, 451, 470, 495, 499, 503, 611, 614, 615, 627, 628, 638, 690, 718, 737], "highest_longitudinal_frequency_at_gamma_cm-1": 741, "frequencies_at_zone_boundary_cm-1": {"q = (1/2, 0, 0)": [70, 70, 78, 78, 118, 118, 124, 124, 136, 136, 155, 155, 161, 161, 177, 177, 198, 198, 204, 204, 212, 212, 227, 227, 249, 249, 255, 255, 278, 278, 289, 289, 291, 291, 322, 322, 340, 340, 355, 355, 390, 390, 414, 414, 436, 436, 461, 461, 499, 499, 557, 557, 613, 613, 633, 633, 703, 703, 735, 735], "q = (0, 1/2, 1/2)": [86, 86, 98, 98, 120, 120, 126, 126, 136, 136, 143, 143, 148, 148, 156, 156, 190, 190, 211, 211, 220, 220, 224, 224, 242, 242, 255, 255, 288, 288, 301, 301, 305, 305, 346, 346, 350, 350, 352, 352, 385, 385, 388, 388, 454, 454, 474, 474, 499, 499, 612, 612, 622, 622, 624, 624, 690, 690, 718, 718], "q = (1/2, 0, 1/2)": [86, 86, 99, 99, 104, 104, 132, 132, 134, 134, 143, 143, 167, 167, 185, 185, 199, 199, 210, 210, 214, 214, 220, 220, 234, 234, 243, 243, 275, 275, 280, 280, 319, 319, 328, 328, 340, 340, 347, 347, 382, 382, 388, 388, 462, 462, 474, 474, 561, 561, 568, 568, 572, 572, 584, 584, 723, 723, 737, 737], "q = (0, 0, 1/2)": [88, 88, 95, 95, 109, 109, 126, 126, 138, 138, 144, 144, 167, 167, 180, 180, 190, 190, 202, 202, 219, 219, 222, 222, 241, 241, 247, 247, 277, 277, 281, 281, 315, 315, 330, 330, 338, 338, 356, 356, 382, 382, 386, 386, 457, 457, 481, 481, 539, 539, 562, 562, 570, 570, 622, 622, 719, 719, 730, 730], "q = (1/2, 1/2, 0)": [90, 90, 94, 94, 98, 98, 126, 126, 138, 138, 149, 149, 174, 174, 190, 190, 200, 200, 208, 208, 213, 213, 230, 230, 240, 240, 256, 256, 270, 270, 279, 279, 312, 312, 323, 323, 356, 356, 360, 360, 384, 384, 393, 393, 447, 447, 450, 450, 565, 565, 568, 568, 582, 582, 592, 592, 719, 719, 739, 739], "q = (0, 1/2, 0)": [93, 96, 99, 101, 110, 111, 120, 125, 139, 141, 141, 154, 159, 160, 182, 183, 183, 186, 200, 207, 217, 218, 234, 234, 242, 243, 257, 260, 280, 281, 289, 295, 296, 307, 327, 328, 334, 337, 371, 380, 383, 388, 399, 401, 422, 428, 463, 469, 533, 538, 573, 582, 583, 590, 621, 622, 708, 719, 729, 736], "q = (1/2, 1/2, 1/2)": [93, 93, 108, 108, 120, 120, 124, 124, 133, 133, 139, 139, 152, 152, 163, 163, 190, 190, 204, 204, 217, 217, 227, 227, 252, 252, 260, 260, 288, 288, 300, 300, 313, 313, 330, 330, 346, 346, 351, 351, 382, 382, 386, 386, 462, 462, 465, 465, 548, 548, 557, 557, 617, 617, 621, 621, 706, 706, 721, 721]}, "dispersion_cm-1": {"(ζ, 0, 0)": {"ζ = 0": [0, 0, 0, 98, 111, 121, 125, 129, 141, 156, 158, 160, 162, 165, 168, 173, 181, 187, 201, 211, 218, 226, 227, 244, 249, 255, 262, 262, 266, 271, 281, 288, 292, 294, 314, 327, 342, 344, 348, 364, 388, 399, 406, 416, 424, 451, 455, 470, 495, 499, 503, 611, 614, 615, 628, 638, 690, 715, 718, 741], "ζ = 1/4*": [38, 41, 70, 92, 101, 122, 124, 128, 135, 147, 154, 163, 163, 172, 174, 181, 184, 188, 189, 209, 217, 218, 236, 237, 242, 253, 260, 262, 269, 275, 284, 285, 292, 295, 316, 327, 340, 344, 347, 362, 386, 396, 408, 421, 423, 447, 457, 467, 496, 502, 517, 597, 611, 615, 629, 636, 693, 712, 725, 740], "ζ = 1/2": [70, 70, 78, 78, 118, 118, 124, 124, 136, 136, 155, 155, 161, 161, 177, 177, 198, 198, 204, 204, 212, 212, 227, 227, 249, 249, 255, 255, 278, 278, 289, 289, 291, 291, 322, 322, 340, 340, 355, 355, 390, 390, 414, 414, 436, 436, 461, 461, 499, 499, 557, 557, 613, 613, 633, 633, 703, 703, 735, 735]}, "(0, ζ, 0)": {"ζ = 0": [0, 0, 0, 98, 111, 119, 124, 129, 141, 153, 156, 158, 161, 162, 165, 171, 173, 191, 201, 213, 221, 226, 227, 242, 244, 249, 260, 262, 264, 266, 271, 291, 291, 314, 327, 342, 344, 348, 349, 364, 388, 395, 404, 416, 422, 424, 451, 483, 495, 499, 503, 611, 614, 627, 628, 638, 690, 707, 730, 737], "ζ = 1/4*": [54, 57, 90, 105, 109, 120, 127, 135, 136, 144, 147, 147, 155, 164, 164, 173, 185, 186, 201, 210, 219, 224, 225, 241, 245, 252, 254, 267, 274, 274, 278, 288, 296, 316, 324, 327, 340, 345, 359, 371, 384, 392, 408, 409, 416, 427, 456, 477, 505, 525, 532, 579, 616, 619, 625, 626, 706, 707, 729, 737], "ζ = 1/2": [93, 96, 99, 101, 110, 111, 120, 125, 139, 141, 141, 154, 159, 160, 182, 183, 183, 186, 200, 207, 217, 218, 234, 234, 242, 243, 257, 260, 280, 281, 289, 295, 296, 307, 327, 328, 334, 337, 371, 380, 383, 388, 399, 401, 422, 428, 463, 469, 533, 538, 573, 582, 583, 590, 621, 622, 708, 719, 729, 736]}, "(0, 0, ζ)": {"ζ = 0": [0, 0, 0, 98, 112, 119, 121, 132, 141, 153, 156, 158, 160, 162, 165, 168, 184, 187, 201, 211, 218, 227, 228, 242, 249, 255, 262, 264, 264, 271, 280, 288, 291, 294, 314, 327, 342, 344, 349, 353, 388, 399, 406, 416, 423, 451, 470, 486, 495, 499, 503, 611, 614, 615, 627, 628, 690, 718, 722, 737], "ζ = 1/4*": [53, 54, 90, 108, 110, 110, 128, 130, 139, 144, 146, 148, 159, 160, 166, 169, 175, 190, 204, 208, 219, 228, 235, 237, 249, 254, 255, 257, 260, 271, 277, 291, 297, 304, 328, 330, 339, 345, 346, 356, 380, 381, 398, 410, 435, 463, 472, 486, 508, 516, 527, 588, 598, 604, 620, 625, 712, 718, 721, 736], "ζ = 1/2": [88, 88, 95, 95, 109, 109, 126, 126, 138, 138, 144, 144, 167, 167, 180, 180, 190, 190, 202, 202, 219, 219, 222, 222, 241, 241, 247, 247, 277, 277, 281, 281, 315, 315, 330, 330, 338, 338, 356, 356, 382, 382, 386, 386, 457, 457, 481, 481, 539, 539, 562, 562, 570, 570, 622, 622, 719, 719, 730, 730]}}, "density_of_states": {"bin_width_cm-1": 40, "percent_of_modes": [0, 1, 8, 12, 9, 9, 9, 7, 9, 7, 2, 6, 1, 3, 4, 5, 0, 3, 3]}, "mean_frequency_cm-1": 324, "mean_frequency_by_element_cm-1": {"Sr": 147, "Ca": 201, "Sn": 219, "O": 409}, "debye_temperature_of_the_mean_frequency_K": 622, "widest_gap_cm-1": 50, "branch_groups": [{"branches": 48, "range_cm-1": [0, 486], "kinetic_energy_percent": {"O": 51, "Sn": 24, "Sr": 12, "Ca": 12}}, {"branches": 8, "range_cm-1": [495, 638], "kinetic_energy_percent": {"O": 97}}, {"branches": 4, "range_cm-1": [688, 741], "kinetic_energy_percent": {"O": 96}}], "zero_point_energy_meV_per_atom": 60.3, "vibrational_free_energy_meV_per_atom": {"50 K": 60, "100 K": 59, "200 K": 49, "298 K": 31, "600 K": -60, "1000 K": -238}, "vibrational_entropy_J_per_K_mol_atoms": {"50 K": 1.1, "100 K": 5.0, "200 K": 13.6, "298 K": 20.9, "600 K": 36.3, "1000 K": 48.5}, "isochoric_heat_capacity_J_per_K_mol_atoms": {"50 K": 2.9, "100 K": 8.7, "200 K": 16.3, "298 K": 19.9, "600 K": 23.4, "1000 K": 24.4}, "isochoric_specific_heat_at_298_K_J_per_g_K": 0.432, "mean_on_site_force_constant_N_per_m": {"Sr": 136, "Ca": 110, "Sn": 424, "O": 187}, "rms_displacement_along_one_axis_at_298_K_Å": {"Sr": 0.078, "Ca": 0.085, "Sn": 0.053, "O": 0.084}, "rms_displacement_along_one_axis_at_0_K_Å": {"Sr": 0.039, "Ca": 0.049, "Sn": 0.029, "O": 0.057}, "rms_displacement_by_axis_at_298_K_Å": {"Sr": {"a": 0.077, "b": 0.079, "c": 0.077}, "Ca": {"a": 0.091, "b": 0.081, "c": 0.083}, "Sn": {"a": 0.053, "b": 0.053, "c": 0.054}, "O": {"a": 0.085, "b": 0.084, "c": 0.082}}}, "structure": {"cell": {"a": 7.989, "b": 5.718, "c": 5.622}, "sites": [["Sr", "2a", 0, 0.218, 0], ["Ca", "2a", 0, 0.698, 0.4785], ["Sn", "4b", 0.2493, 0.7526, 0.9925], ["O", "2a", 0, 0.2821, 0.5675], ["O", "2a", 0, 0.7719, 0.8938], ["O", "4b", 0.2009, 0.9524, 0.2926], ["O", "4b", 0.2068, 0.4676, 0.2087]], "relaxed_in": "r²SCAN", "starting_structure": "a calculated one from the Open Quantum Materials Database"}, "ground_state": {"method": "r²SCAN", "program": "dft", "energy_above_hull_meV_per_atom": 10, "magnetic_order": "none"}, "notes_on_the_results": {"notes": ["The zone's boundary is listed only where a wave doubles the cell. The softest mode there has 49% of its kinetic energy on Sn, 22% on Sr and 22% on O. O moves furthest."]}, "run_times": {"this_property": ["r²SCAN single point (20 atoms, 64 k-points): 29 s on 4 vCPUs (AMD EPYC).", "r²SCAN single point, 145 runs: from 8 s (20 atoms, 64 k-points) to 40 s (40 atoms, 32 k-points) on 16 vCPUs, summing to 44 min.", "r²SCAN DFPT permittivity and Born charges with their ground state (20 atoms, 72 k-points, further k-points of its own for the field's response): 70 s on 16 vCPUs (Intel Xeon).", "phonopy, phonon spectrum and thermal properties from given force constants (20 atoms): 4 s on 4 vCPUs (AMD EPYC).", "phonopy, phonon density of states from given force constants (20 atoms): 2 s on 4 vCPUs (AMD EPYC).", "phonopy, phonon dispersion from given force constants (20 atoms): 1 s on 4 vCPUs (AMD EPYC).", "Together these used 12 vCPU-hours."]}}